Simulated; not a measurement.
{"step": "SiH(CH3)3* → SiH(CH3)2* + CH3*", "face": "Ir(111)", "about": "Part of a network of reactions for the thermal atomic layer deposition of Ir on itself. The slab was cut from the crystal at rev-vdW-DF2's lattice (a = 3.859 Å), and is 11.1 Å thick, with its lowest 67% of atoms held. In rev-vdW-DF2's tests of this slab with Cl, CO and an adatom, a finer k-mesh than the energies' moved an energy of adsorption by up to 0.02 eV (1.0%), a wider cell (where the site was the same) by 0.05 eV (2.3%), and more held layers by 0.06 eV (2.9%), where the percentages are of those energies' mean size.", "method": "Plane-wave PAW DFT in our DFT code. rev-vdW-DF2 made the structures and vibrations, from starts that learned potentials proposed, and r²SCAN+rVV10, optB88-vdW and RPBE are single points on those structures. optB88-vdW is close kin to rev-vdW-DF2, so their agreement shows little, and RPBE has no dispersion, so it binds large fragments too weakly. A star marks what is adsorbed. Each fragment is alone in its cell on a clean face, where a film that grows is crowded and rough. Energies are electronic, with no zero-point energy unless they say so. The slab is Ir96, with its lowest 64 atoms held, in a cell of 1.03 nm² by 30 Å, with a dipole correction. Its k-mesh is 2×2 shifted for structures and 3×3 shifted for energies, which are extrapolated from a Gaussian smearing of 0.2 eV. Each energy had a search for lower electronic states. rev-vdW-DF2's also tested for a magnet, and the other methods have spin only where it found one. Wavenumbers are with the slab held still, so by the reduced mass the stretch of a bond to one of its atoms is too low, by up to about half where that atom is much the lighter. Reactants and products are each at their lowest found, and apart, from runs that aren't among those timed here. For a metal complex that any cycle doses, a whole silane, H2, O2, O3 and N2O, that is only among the forms in which it lands from the gas. Free molecules and solids were relaxed in rev-vdW-DF2 too, in cells and meshes of their own, and each method has one cutoff for them and the slab. Atoms count as bonded within 1.22 times the sum of their covalent radii plus 0.1 Å, and hollows of different stacking aren't told apart.", "search": "The learned potential PET-MAD began 18 scans and 40 guesses with the bonds half made, and refined the lowest, which it also tried at 24 other places. Another learned potential climbed from 32 copies of the lowest tops. DFT tried 2 of the lowest paths, and a lower one may exist. Moves between sites and conformers are taken to be faster than the step. One calculator jumped between all these structures, which is the likely cause of any warning on its trajectory's energy.", "known_errors": ["Against 15 barriers of small molecules on Ru, Rh, Ir and NiAl, derived from measurements (three are those of functionals that match molecular beams, one of them RPBE), the mean absolute error was 0.41 eV (46% of the mean size) in rev-vdW-DF2, 0.50 (55%) in r²SCAN+rVV10, 0.35 (39%) in optB88-vdW and 0.16 (18%) in RPBE. On average rev-vdW-DF2 put the 7 from the gas 0.56 eV (77%) too low, the 5 splittings on the surface 0.29 eV (31%) too low and the 3 recombinations 0.28 eV (22%) too high. In rev-vdW-DF2, 29 differences between them of over 0.2 eV (0.87 on average) were 58% off, and 86% had the right sign. So rev-vdW-DF2 missed our pass mark (0.2 eV and 25%, with differences under 50% off and 85% right in sign). RPBE met it. Trends between faces are barely tested. No measured case had a halogen, a precursor or a large ligand, or was on Mo or a silicide.", "A random 162 steps were searched again on PET-MAD alone, about three times as hard and from another seed. In rev-vdW-DF2 its top was over 0.1 eV lower (about 14% of a typical barrier) in 24, and that much higher in 11. Only 10 of the lower ones were converged saddles that lead to the products, and those were at most 0.5 eV lower.", "As a test of the program alone, VASP made r²SCAN+rVV10 single points on the same structures for 1099 steps of smaller fragments without spin. Its barriers differed from our DFT code's by a mean 0.004 eV (0.6% of their mean size), and by at most 0.03."], "outcome": "The top is a saddle that was converged on DFT's forces, with a negative curvature along its mode. DFT relaxations from its two sides gave the structures before and after it. Those could stop at 0.05 eV/Å, so either may be a shelf and no true minimum.", "top_above_the_reactants_eV": {"rev-vdW-DF2": 0.99, "r²SCAN+rVV10": 1.01, "optB88-vdW": 1.06, "RPBE": 1.37, "range": "0.38 eV, 34% of their mean size (0.07 eV without RPBE)"}, "top_above_the_free_molecule_eV": {"rev-vdW-DF2": 0.55, "r²SCAN+rVV10": 0.45, "optB88-vdW": 0.52, "RPBE": 1.71, "range": "1.26 eV, 156% of their mean size (0.10 eV without RPBE)", "signs": "agree"}, "reaction_energy_eV": {"rev-vdW-DF2": -0.86, "r²SCAN+rVV10": -1.01, "optB88-vdW": -0.8, "RPBE": -0.48, "range": "0.53 eV, 67% of their mean size (0.21 eV without RPBE)", "signs": "agree"}, "rates": {"about": "By transition-state theory, at kT/h over the highest in free energy of the top and the two sides, with no tunnelling, diffusion or count of equivalent paths. Where two fragments meet, a constant is per site, and is to be multiplied by both coverages. The adsorbate's atoms vibrate harmonically on a rigid slab, with imaginary modes and those under 50 cm⁻¹ raised to that, which understates the entropy of what is loosely bound.", "°C": [200, 300, 400], "forward": {"rev-vdW-DF2_zero_point_change_to_the_top_eV": -0.04, "rev-vdW-DF2_prefactor_over_the_top_at_300_°C_per_s": "1.4e+11", "log10_rate_constant_per_s": {"rev-vdW-DF2": [1.0, 2.8, 4.0], "r²SCAN+rVV10": [0.8, 2.6, 3.8], "optB88-vdW": [0.2, 2.1, 3.4], "RPBE": [-3.0, -0.6, 1.1], "range": [4.0, 3.4, 2.9], "range_without_RPBE": [0.8, 0.7, 0.6]}}, "backward": {"rev-vdW-DF2_zero_point_change_to_the_top_eV": -0.05, "rev-vdW-DF2_prefactor_over_the_top_at_300_°C_per_s": "5.9e+11", "log10_rate_constant_per_s": {"rev-vdW-DF2": [-7.4, -4.0, -1.7], "r²SCAN+rVV10": [-9.2, -5.5, -3.0], "optB88-vdW": [-7.5, -4.1, -1.8], "RPBE": [-7.3, -4.0, -1.6], "range": [1.9, 1.5, 1.4], "range_without_RPBE": [1.8, 1.5, 1.3]}}, "from_the_gas": {"about": "Of an ideal gas that is trapped at every collision, and then either leaves or takes this step, on 15 sites a nm².", "collisions_per_site_and_s_at_10_Pa": [9400.0, 8500.0, 7900.0], "log10_chance_per_collision": {"rev-vdW-DF2": [-9.6, -8.5, -7.8], "r²SCAN+rVV10": [-8.5, -7.6, -7.0], "optB88-vdW": [-9.2, -8.2, -7.5], "RPBE": [-21.9, -18.7, -16.4], "range": [13.4, 11.1, 9.4], "range_without_RPBE": [1.1, 0.9, 0.8]}}}, "in_rev-vdW-DF2": {"apart": {"SiH(CH3)3*": "no bond to the slab", "CH3*": "C to 1 Ir", "SiH(CH3)2*": "Si to 1 Ir"}, "along_the_path": {"before": {"eV_against_the_top_on_the_structures_mesh": -1.02, "parting_Si5–C7_Å": 1.88, "bonded": "no bond to the slab"}, "top": {"eV_against_the_top_on_the_structures_mesh": 0.0, "parting_Si5–C7_Å": 2.82, "bonded": "C to 1 Ir"}, "after": {"eV_against_the_top_on_the_structures_mesh": -1.68, "parting_Si5–C7_Å": 3.63, "bonded": "Si to 1 Ir; C to 1 Ir"}}, "at_the_top": {"bonds_to_the_slab_Å": {"C7–Ir(s)": [2.05]}, "own_bonds_Å": {"C1–Si5": 1.86, "Si5–H6": 1.5, "Si5–H9": 1.79, "C7–H9": 1.18, "Si5–C11": 1.86}, "bader_charge_e": 0.25, "bader_charges_e": {"C1": -0.76, "Si5": 2.48, "C7": -0.15, "C11": -0.76}, "work_function_eV": {"clean": 5.75, "with_it": 4.43}, "d_band_centre_of_the_bonded_atoms_when_clean_eV": -2.13, "largest_move_of_a_slab_atom_Å": 0.13, "wavenumbers_cm-1": "82i 33 55 103 121 131 148 170 174 184 199 297 509 610 623 651 675 752 764 812 834 901 941 1049 1212 1223 1232 1339 1368 1375 1380 1392 1999 2134 2910 2915 2956 2994 2997 3014 3023 3036", "structure_Å": "C1 0.00 0.00 3.46; H2 0.18 -0.86 2.80; H3 0.66 0.82 3.13; H4 0.26 -0.26 4.50; Si5 -1.79 0.51 3.45; H6 -2.01 1.48 4.56; C7 -2.95 2.74 2.18; H8 -2.39 3.54 2.70; H9 -2.28 1.77 2.28; H10 -3.90 2.52 2.68; C11 -3.09 -0.82 3.49; H12 -4.08 -0.44 3.16; H13 -3.19 -1.17 4.53; H14 -2.82 -1.67 2.84; Ir(s) -3.00 2.84 0.13"}}, "notes": ["SiH(CH3)3* is taken as it lands from the gas, with no full bond from its Si to the slab. A form with one may be much lower, and may be the one in which it lands on another face.", "In RPBE the reactant lies above the free molecule at this structure, so that method's rates here mean little."], "doubts": ["Some of these results are doubtful; see the notes after them."], "notes_on_the_results": {"doubts": ["On PET-MAD the molecule broke as it landed in 38 of 112 tries, so it probably also has a faster way to split than this one."]}, "run_times": ["a search for a fragment's poses with the learned potential PET-MAD (110 atoms): 873 s on 16 vCPUs (AMD EPYC).", "a search for a step's saddles with the learned potential PET-MAD (110 atoms): 2,221 s on 16 vCPUs (AMD EPYC).", "rev-vdW-DF2 search for a saddle and its ends in our DFT code, with the learned potential PET-MAD choosing the steps (110 atoms): 2,099 s on 16 vCPUs (AMD EPYC).", "rev-vdW-DF2 relaxation of a slab in our DFT code (96 atoms): 58 s on 16 vCPUs (AMD EPYC).", "rev-vdW-DF2 single point on a slab in our DFT code, with a search for lower electronic states, 3 runs (96 to 110 atoms): 37 to 916 s each on 16 vCPUs (AMD EPYC, Intel Xeon).", "r²SCAN+rVV10 single point on a slab in our DFT code, with a search for lower electronic states, 2 runs (96 to 110 atoms): 276 to 630 s each on 16 vCPUs (AMD EPYC, Intel Xeon).", "optB88-vdW single point on a slab in our DFT code, with a search for lower electronic states, 2 runs (96 to 110 atoms): 70 to 186 s each on 16 vCPUs (AMD EPYC, Intel Xeon).", "RPBE single point on a slab in our DFT code, with a search for lower electronic states, 2 runs (96 to 110 atoms): 52 to 127 s each on 16 vCPUs (AMD EPYC).", "searches for saddles and their ends with a learned potential, and not DFT (110 atoms): 23 s on one shared H100.", "rev-vdW-DF2 force constants of an adsorbate by finite differences in our DFT code, 3 runs (110 atoms): 679 to 1,355 s each on 16 vCPUs (AMD EPYC, Intel Xeon)."]}